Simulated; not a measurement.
{"formula": "Ca3PdZn", "space_group": "P2_1/m", "property": "orbital make-up of the electronic states", "method": {"name": "r²SCAN, with Löwdin's projections of the states", "program": "our DFT code", "known_error": "In our tests on 61 crystals, our DFT code and VASP agreed within 0.05 eV on a centre and 1 point on a share nine times in ten, but another choice of orbitals often changes a share by 10 to 60% of itself, and typically moves a centre by 0.1 eV, or by 0.3 for an early metal's d and 0.7 for a metal's p."}, "notes": ["Our DFT code projects the states on free atoms' orbitals, made orthogonal by Löwdin's method, and our own script averages over energy, so counts and shares are approximate.", "A shell's centre is the mean energy of the middle 80% of its filled states, over all its element's atoms, and its marks are the means around their 10% and 90% points. Its count includes its share of the bonds, so a formally empty shell has one too.", "In our tests against measurement (in arXiv:1505.05245 and arXiv:2007.11150), r²SCAN put the d states of Zn and Cd 1.6 to 3.2 eV too high.", "Energies are from the Fermi level, and states are counted down to −12 eV, or −17 for Zn 3d. A shell may have gaps between its marks, so its centre is a mean and needn't be a level. Weight in a distant band can pull a mark far out, and the centre too.", "Densities of states are of both spins, and are converged to about 5%, except beside narrow peaks and in dips. Those at the Fermi level are averaged over about 0.1 eV, so beside a steep edge they take in its tail.", "The empty d shell of Ca is projected on for the shares, and not for the counts.", "The d shell of Ca is wide enough to take in part of the neighbours' states, so its weight at the Fermi level can be too high."], "caution": "Some of these results are doubtful; see the notes after them.", "structure": {"cell": {"a": 8.139, "b": 4.167, "c": 8.609, "beta": 110.47}, "sites": [["Ca", "2e", 0.1035, 0.25, 0.2263], ["Ca", "2e", 0.3152, 0.25, 0.9328], ["Ca", "2e", 0.6256, 0.25, 0.4021], ["Pd", "2e", 0.6314, 0.25, 0.8028], ["Zn", "2e", 0.0509, 0.25, 0.5763]], "relaxed_in": "r²SCAN", "starting_structure": "a calculated one from the Alexandria database"}, "values": {"filled_shells": {"Pd 4d": {"electrons_per_atom": 9.7, "centre_eV": -2.87, "lower_mark_eV": -3.1, "upper_mark_eV": -2.6}, "Zn 3d": {"electrons_per_atom": 10.0, "centre_eV": -7.51, "lower_mark_eV": -8.0, "upper_mark_eV": -7.1}}, "states_at_the_fermi_level_per_eV_per_atom": 0.64, "mean_states_per_eV_per_atom_in_ranges_from_the_fermi_level": {"−1.5 to 0 eV": 0.45, "−0.3 to 0 eV": 0.54, "0 to 0.3 eV": 0.63, "0 to 1.5 eV": 0.8}, "shares_at_the_fermi_level_percent": {"Ca 3d": 49, "Pd 4d": 2, "the rest": 49}, "states_at_the_fermi_level_per_eV_per_atom_of_its_element": {"Ca 3d": 0.52, "Pd 4d": 0.072, "Zn 3d": 0.008}}, "ground_state": {"method": "r²SCAN", "program": "our DFT code", "energy_above_hull_meV_per_atom": 36, "magnetic_order": "none"}, "notes_on_the_results": {"notes": ["Within 1.5 eV of the Fermi level the density of states, per eV and atom and averaged over about 0.1 eV, is highest (1.00) at the upper end of that range. Within 1.5 eV of the Fermi level it is lowest (0.28) at −0.85 eV.", "The rest of the states lies in shells that aren't named, such as most elements' outer s, or in no orbital, as between the atoms. At the Fermi level it is so large that the named shells are a poor description. Most metals' empty p shells aren't projected on, so their neighbours' counts and shares take in part of that weight."]}, "run_times": {"this_property": ["Our DFT code, r²SCAN single point with density of states, 2 runs (10 atoms, 225 k-points, 1,152-point k-mesh for the density of states): 40 to 45 s each on 16 vCPUs (AMD EPYC).", "Of these, the runs added for the analysis of the shells (methods run: r²SCAN) used 11 vCPU-minutes.", "Of these, the runs added for the analysis of the Fermi level (methods run: r²SCAN) used 12 vCPU-minutes.", "A calculation may also rest on runs that weren't added for it."]}}